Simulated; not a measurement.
{"formula": "BaLaAgSe3", "space_group": "Cmcm", "property": "band gap under pressure", "method": {"name": "r²SCAN+rVV10, from cells of slightly less and more volume with the shape and atoms relaxed, at 0 K", "program": "dft", "known_error": "In our tests of r²SCAN on nine mostly stiff crystals without moments, the gap's dE/d ln V was on average 1.0 eV from the measured one and its dE/dP 7 meV per GPa, though a soft crystal's error per GPa can be many times that."}, "notes": ["The remaining notes are on the crystal's structure and ground state.", "r²SCAN+rVV10 puts Cu's and Ag's filled d levels too high, so such a compound's gap is typically 0.6 to 1.1 eV too narrow, and can close."], "caution": "Some of these results are doubtful; see the notes after them.", "values": {"gap_slope_with_pressure_meV_per_GPa": -31.0, "gap_slope_with_log_volume_eV": 1.4, "least_direct_gap_slope_with_log_volume_eV": 0.3, "hydrostatic_bulk_modulus_GPa": 45.0}, "structure": {"cell": {"a": 4.375, "b": 14.167, "c": 11.079}, "sites": [["Ag", "4c", 0, 0.4714, 0.25], ["Ba", "4c", 0, 0.7497, 0.25], ["La", "4a", 0, 0, 0], ["Se", "4c", 0, 0.0813, 0.25], ["Se", "8f", 0, 0.3591, 0.0605]], "relaxed_in": "r²SCAN+rVV10", "starting_structure": "a calculated one from the Alexandria database"}, "ground_state": {"method": "r²SCAN+rVV10", "program": "dft", "energy_above_hull_meV_per_atom": 0, "band_gap_eV": 1.86, "magnetic_order": "none"}, "notes_on_the_results": {"notes": ["With 2% less and more volume (steps of 0.02 in ln V), and the shape and atoms relaxed, the pressure changes by +0.94 and −0.86 GPa, which is a bulk modulus of 45.0 GPa. Each 1% of volume changes a by 0.24%, b by 0.43% and c by 0.33%.", "The r²SCAN+rVV10 gap changes by −30 meV when squeezed and by +26 meV when stretched, so dE/d ln V is 1.40 eV and dE/dP is −31.0 meV per GPa.", "The least direct gap changes by −7 meV when squeezed and by +5 meV when stretched, so its dE/d ln V is 0.30 eV and its dE/dP is −6.6 meV per GPa.", "A slope of under 1 eV in the volume is within the method's error, so even its sign is unsure."]}, "run_times": {"this_property": ["r²SCAN+rVV10 relaxation in a fixed cell, 6 runs (12 atoms, 108 k-points): from 10 s (1 step) to 23 s (4 steps) on 16 vCPUs (AMD EPYC), summing to 1.9 min.", "r²SCAN+rVV10 single point with band energies, 3 runs (12 atoms, 24 k-points, bands at 56 k-points): 10 to 12 s each on 16 vCPUs (AMD EPYC), summing to 32 s.", "Together these used 38 vCPU-minutes."]}}